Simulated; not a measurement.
{"formula": "Y5Si4", "space_group": "Pnma", "property": "surface energy and work function", "of": {"face": "(0 0 1)", "termination": "4 Y, with Si at 0.43 Å beneath it as cut"}, "method": {"name": "r²SCAN on a slab", "program": "dft", "known_error": "In our r²SCAN tests on four faces of Fe and Ni, work functions were 0.25 to 1.0 eV too low, and Fe's mean surface energy matched measurement; other magnets' are untested."}, "notes": ["The slab was started in the crystal's magnetic order, and no other was tried at the face.", "The surface stress is rough: in our test on one face of a metal, it went from 0.8 to 1.9 N/m with the mesh and the thickness.", "The cut breaks 21.9 Y–Si (2.87 to 3.27 Å) and 11.0 Y–Y (3.41 to 3.77 Å) bonds per nm², for the two new faces together.", "The slab is bare and stoichiometric. A learned potential (PET-OMat) chose its cut and starting positions, from which r²SCAN relaxed it. A reconstruction may have been missed, and no other thickness was tried."], "caution": "The crystal's structure or ground state is in some doubt; see the notes after the results.", "values": {"surface_energy_J_per_m2": 1.35, "work_function_eV": 2.96, "tensile_surface_stress_averaged_over_directions_N_per_m": 1.3, "outer_atoms_move_out_from_slab_middle_A": {"Y": {"least": -0.37, "greatest": -0.02}}}, "structure": {"cell": {"a": 7.468, "b": 14.657, "c": 7.683}, "sites": [["Y", "4c", 0.1411, 0.25, 0.0099], ["Y", "8d", 0.0333, 0.598, 0.6835], ["Y", "8d", 0.1862, 0.622, 0.1788], ["Si", "4c", 0.0173, 0.25, 0.6012], ["Si", "4c", 0.2561, 0.25, 0.375], ["Si", "8d", 0.1406, 0.0416, 0.9743]], "relaxed_in": "r²SCAN", "starting_structure": "a calculated one from the Materials Project", "slab": {"atoms": 72, "thickness_A": 15.4, "surface_cell": {"a": 7.47, "b": 14.66, "gamma": 90.0}}}, "ground_state": {"method": "r²SCAN", "program": "dft", "energy_above_hull_meV_per_atom": 12, "magnetic_order": "ferromagnetic", "kind_of_order_is_decided_in_this_method": false}, "notes_on_the_results": {"notes": ["The remaining notes are on the crystal's structure and ground state.", "The magnetic order is undecided, since the lowest states are too close to rank with confidence. DFT often gives a metal weak moments that the real one lacks, so this one's may not be real."]}, "run_times": {"this_property": ["The learned potential PET-OMat, first guess at the structure, which DFT may not use (36 atoms): 9 s on 4 vCPUs (AMD EPYC).", "The learned potential PET-OMat, screening and relaxations of candidate slabs, 4 runs: from 55 s (at most 96 atoms, 1 face) to 3.3 min (at most 177 atoms, 5 faces) on 16 vCPUs (AMD EPYC), summing to 8.0 min.", "r²SCAN relaxation in a fixed cell, 5 runs (spin-polarised, cell with vacuum): from 57 s (36 atoms, 25 k-points, 4 steps) to 4.8 min (72 atoms, 15 k-points, 5 steps) on 16 vCPUs (AMD EPYC), summing to 15 min.", "r²SCAN single point, 5 runs (spin-polarised): from 2.2 min (36 atoms, 64 k-points, cell with vacuum) to 4.8 min (72 atoms, 32 k-points, cell with vacuum) on 16 vCPUs (AMD EPYC), summing to 16 min.", "r²SCAN single point (72 atoms, 32 k-points, spin-polarised, cell with vacuum): 4.7 min on 32 vCPUs (AMD EPYC).", "Together these used 13 vCPU-hours.", "These runs were for 3 cuts of its faces together."]}}